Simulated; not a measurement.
{"formula": "CaCO3", "space_group": "Pnma", "property": "the electronic and static permittivities, Born charges and optical vibrations at Γ", "method": {"name": "the dielectric response, starting from the crystal as relaxed in BLYP", "program": "our DFT code", "run_in": "BLYP", "as_run": ["Our DFT code calculated the response to a field and the vibrations at Γ by perturbation theory in BLYP, for the relaxed crystal."], "by_quantity": ["birefringence: BLYP, of the electrons alone, at long wavelengths; in size", "refractive index: BLYP, of the electrons alone, at long wavelengths"], "in_general": "Perturbation theory gives the electronic permittivity and, except in most magnets, the Born charges. Where it can't take the ground state's functional, another stands in. Harmonic vibrations give the ions' part. Against measurements, r²SCAN's electronic permittivity was typically 5% off (HSE06's 2%), at worst 31% high or 66% low, and the top frequency 3%. Across 120 crystals, r²SCAN's static permittivity was typically 4% off below 20, and 21% above. Our DFT code gives the electrons' response and force constants. A repeat uses VASP. Our own scripts take slopes where runs give only forces or Berry phases, impose symmetry and sum rules, find the modes, and apply Gonze and Lee's formulas."}, "notes": ["Our DFT code calculated the response to a field and the vibrations at Γ by perturbation theory in BLYP, for the relaxed crystal."], "caution": "Some of these results are doubtful; see the notes after them.", "structure": {"cell": {"a": 5.906, "b": 5.046, "c": 8.088}, "sites": [["Ca", "4c", 0.241, 0.25, 0.0853], ["C", "4c", 0.0798, 0.25, 0.7382], ["O", "4c", 0.0877, 0.25, 0.5788], ["O", "8d", 0.083, 0.0274, 0.8193]], "relaxed_in": "BLYP", "starting_structure": "a measured one from the Crystallography Open Database"}, "values": {"electronic_permittivity": 2.8, "static_permittivity": null, "refractive_index": 1.673, "birefringence": 0.171, "lowest_optical_vibration_at_Γ_in_cm⁻¹": -37, "highest_vibration_at_Γ_without_the_longitudinal_shift_in_cm⁻¹": 1506, "highest_vibration_at_Γ_with_the_longitudinal_shift_in_cm⁻¹": 1515}, "notes_on_the_results": {"notes": ["Electronic permittivity ε∞, with the ions held: 2.43 along a, 2.98 along b and 2.99 along c, with a mean of 2.80. Well below the gap and above the vibrations, the mean gives a refractive index of 1.673, and the birefringence is 0.171.", "Born charges in e, as means over directions: Ca +2.50, C +2.00 (principal values +0.36, +2.78 and +2.85), O1 −1.48 (principal values −2.32, −1.21 and −0.90), O2 −1.51 (principal values −2.35, −1.28 and −0.90).", "The static permittivity is too unsure to count as a result. A vibration at Γ is imaginary, at 37i cm⁻¹, so in BLYP the crystal would distort, unless zero-point motion or heat holds it. The ions' response holds only at a minimum. Moving the atoms along the vibration at 37i cm⁻¹ would lower the space group to P2_12_12_1. From the electrons and the real vibrations alone, the static permittivity would be 8.56 along a, 12.2 along b and 10.2 along c, with a mean of 10.3.", "Optical vibrations at Γ, without the longitudinal shift, run from 37i to 1506 cm⁻¹, and number 57. Other imaginary ones lie at 36i cm⁻¹. The lowest one's kinetic energy is 92% O, and the highest one's 71% C and 28% O. With the field that a long polar wave brings, the highest frequency in any direction is 1515 cm⁻¹.", "By site, the lowest vibration's kinetic energy is 50% O1 and 42% O2."], "on_the_method": {"caveats": ["The static permittivity is too unsure to count as a result. A vibration at Γ is imaginary, at 37i cm⁻¹, so in BLYP the crystal would distort, unless zero-point motion or heat holds it.", "Other imaginary ones lie at 36i cm⁻¹."]}}, "run_times": {"this_calculation": ["Our DFT code, BLYP DFPT Γ-point phonons, permittivity and Born charges with their ground state (20 atoms, 36 k-points): 46 s on 16 vCPUs (AMD EPYC)."]}}